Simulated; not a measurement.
{"formula": "NbFe5", "space_group": "F-43m", "property": "optical response and colour of a metal", "method": {"name": "r²SCAN", "program": "dft", "known_error": "In our tests on 21 metals, its reflectance near 633 nm missed the measured one by 4 percentage points in the median, but by 19 to 28 in copper, TiN and AuAl₂, and in an earlier test by 38 in VN."}, "notes": ["The spectrum is that of independent particles, without local fields or spin–orbit coupling. The free electrons' damping isn't calculated, but taken as 0.1 eV. The transitions between bands are smeared by 0.1 eV, and their lifetimes, which would smooth peaks and dips, are left out.", "A reflectance is a flat surface's at normal incidence, and the colour is that of its mirror reflection in daylight. They and ε are means over polarisations. The film is free-standing and has that mean ε, and the sunlight is AM1.5G. The sphere is far smaller than the wavelength, and a value for a range is a mean over photon energy. The dip is the lowest clear local minimum from 390 to 750 nm, and its place is only rough.", "These are the figures of the magnetic order that is given, and can change much with that order. The plasma energy and colour can be far off if the moments are false.", "The lowest plasmon is taken as the first energy at which ε₁ rises through zero with an ε₂ under 2, or under 5 if that zero is sharp. The strongest peak of energy loss can lie far higher. Over 8 eV ε₁ often grazes zero, so the plasmon can be many eV wide, and another zero could have counted. Its energy hasn't been tested against measurement.", "The remaining notes are on the crystal's structure and ground state.", "r²SCAN can give a metal moments that are too large, or that the real one lacks, and can choose the wrong order."], "structure": {"cell": {"a": 6.763}, "sites": [["Nb", "4a", 0, 0, 0], ["Fe", "4c", 0.25, 0.25, 0.25], ["Fe", "16e", 0.6246, 0.6246, 0.6246]], "relaxed_in": "r²SCAN", "starting_structure": "a calculated one from the Alexandria database"}, "values": {"unscreened_plasma_energy_of_free_electrons_eV": 3.7, "lowest_plasmon_eV": 9.69, "interband_onset_eV": null, "reflectance_percent": {"450 nm": 51, "550 nm": 62, "633 nm": 62, "650 nm": 62}, "permittivity_at_633_nm": {"ε1": -2.0, "ε2": 33}, "dip_in_reflectance": {"wavelength_nm": 470, "reflectance_percent": 49}, "interband_ε2": {"0.5 eV": 36, "0.75 eV": 48, "1 eV": 49, "1.25 eV": 35, "1.5 eV": 37, "2 eV": 32, "3 eV": 19, "5 eV": 9.3}, "plasmonic_quality_−ε1/ε2_at_633_nm": 0.06, "colour_CIELAB": {"L*": 82, "a*": 0, "b*": 9, "C*": 9}, "sunlight_absorbed_by_an_opaque_piece_percent": 40, "daylight_through_a_10_nm_film_percent": 18, "absorption_of_a_small_sphere_in_water_um2_per_um3": {"400 to 700 nm": 12, "700 to 1350 nm": 3.4}, "mean_interband_ε2_from_800_to_2500_nm": 42}, "ground_state": {"method": "r²SCAN", "program": "dft", "energy_above_hull_meV_per_atom": 0, "magnetic_order": "ferrimagnetic"}, "notes_on_the_results": {"notes": ["The mean ε₁ first rises through zero at 0.47 eV, but with an ε₂ of 47 that is too damped to count as a plasmon. The lowest zero that is sharp, or has little loss, is the plasmon at 9.69 eV.", "Up to 8 eV, the mean ε₂ of the transitions between bands has local peaks of 55 at 0.9 eV and 22 at 4.0 eV. It is already over 1 at 0.3 eV, the lowest energy that is looked at, so no onset is given. A clear window, in which it stays under 1 just above the plasmon, is looked for only where the plasmon lies under 5 eV.", "The absorption of a small sphere of it in water has no strong, clear peak between 0.5 and 5 eV, but rises to 50 μm² per μm³ by 5 eV. The sphere's plasmon needs ε₁ near −3.5 and a small ε₂."]}, "run_times": {"this_property": ["r²SCAN single point with independent-particle optics (6 atoms, 11×11×11 k-mesh, 56 empty bands, k·p interpolation between the k-points, spin-polarised): 5.3 min on 4 vCPUs (AMD EPYC)."]}}